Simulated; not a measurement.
{"material": "amorphous Sb₂₉Ge₁₇Te₅₄", "family": "selector and phase-change alloys", "design": {"base": "Te", "second": "Ge", "second_percent": 17, "third": "Sb", "third_percent": 29, "fourth": null, "fourth_percent": 0}, "nominal_atomic_percent": {"Ge": 17.0, "Sb": 29.0, "Te": 54.0}, "method": "One cell of this glass, which learned potentials quenched from the melt and DFT then relaxed. One cell's values scatter about the glass's. The melts were cooled under a load, which was chosen to bring six trial glasses near their measured densities. So fast a quench leaves more disorder than a real glass has, and the composition may really crystallise or unmix. VASP then calculated the cells in r²SCAN+rVV10 at one k-point, without spin. A cell counts as relaxed if no force is over 0.15 eV/Å. A learned potential proposes how the ions follow a strain or a field, and directions in which it slides are pinned. That can leave one cell's modulus a fifth too high. The moduli are Voigt's averages, an upper bound. Neighbours are counted within 0.4 Å of the sum of their covalent radii but not across four-membered rings, and their means are over the atoms. The mean bond length averages each kind of bond's median. The formation energy is from the elements' crystals and molecules, whose runs had their own cutoff and k-meshes, with no correction. The electrons' responses are plain r²SCAN's. The spectrum is of independent electrons on a finer mesh, with the empty bands raised by HSE06's shift. Tauc's line is fitted where α is 100,000 to 400,000 per cm. The index is at 1550 nm, from that spectrum alone. The index leaves out the defects' absorption, below the Tauc gap or under 0.25 eV in r²SCAN. A nearly gapless cell's index can be a fifth from the others'.", "check_against_measurements": {"summary": "Against measurements on chalcogenide films and glasses, this method's mean error, and its root-mean-square error in a change, were: density 3% low and 4% (32 cases, and 1 with no value); Young's modulus 14% low and 20% (32 cases); index 7% high and 11% (18 cases); dielectric constant κ 4% high and 24% (8 cases, and 2 with no value); Tauc gap 22% low and 29% (27 cases). Over amorphous materials of all sorts, they were 1% high and 2% for 50 bond lengths, and 1% high and 13% for 53 coordination numbers. Between like materials the Tauc gap did no better than predicting no change. There were too few cases to judge dielectric constant κ. No formation energy or thermal conductivity was compared.", "properties": {"density": {"bar": "met", "least_change_taken_as_resolved": "10%"}, "Young's modulus": {"bar": "missed, with an error in a change of 20%, against a bar of 13% and 44% for predicting no change", "least_change_taken_as_resolved": "22%"}, "refractive index": {"bar": "missed, with an error in a change of 11%, against a bar of 3.5% and 22% for predicting no change", "least_change_taken_as_resolved": "13%"}, "mean bond length": {"bar": "missed, with an error in a change of 2.7% among films, against a bar of 2% and 22% for predicting no change", "least_change_taken_as_resolved": "4%"}, "mean coordination number": {"bar": "missed, with an error in a change of 13% (15% among films), against a bar of 10% and 69% for predicting no change", "least_change_taken_as_resolved": "17%"}}, "failed": {"Tauc gap, between like materials": "an error in a change of 29%, against a bar of 9% and 24% for predicting no change"}}, "atoms_in_the_cell": {"Ge": 17, "Sb": 28, "Te": 53}, "density_g_per_cm3": 5.892, "youngs_modulus_gpa": 28.704, "mean_coordination": 2.816, "mean_bond_length_angstrom": 2.85, "formation_energy_ev_per_atom": 0.021, "refractive_index": 5.447, "tauc_gap_ev": 0.4, "bulk_modulus_gpa": 22.13, "shear_modulus_gpa": 11.179, "hse06_gap_between_levels_at_gamma_ev": 0.5, "failures": ["It gave no response to a field. Its gap in r²SCAN is under 0.25 eV, which is too narrow for a finite field."], "structure_from_the_learned_potential": {"cubic_cell_side_angstrom": 14.767, "positions_angstrom": {"Ge": [[14.156, 14.546, 6.37], [2.768, 6.396, 6.619], [11.426, 3.234, 12.851], [12.315, 7.301, 12.925], [11.585, 10.96, 1.936], [8.547, 8.189, 14.246], [3.653, 7.989, 10.24], [5.096, 11.883, 11.001], [14.583, 13.796, 2.629], [7.209, 10.596, 4.046], [14.54, 4.563, 13.907], [3.82, 13.286, 12.781], [2.565, 13.438, 4.987], [4.925, 1.307, 0.097], [9.467, 13.256, 11.829], [7.86, 0.526, 12.115], [6.714, 10.088, 11.356]], "Sb": [[13.438, 5.788, 6.237], [12.057, 7.25, 8.915], [6.971, 14.502, 4.814], [8.259, 3.908, 14.712], [6.412, 3.982, 2.562], [0.467, 10.194, 2.699], [7.677, 6.238, 10.225], [13.488, 10.542, 11.205], [5.572, 9.989, 0.433], [9.606, 12.356, 9.33], [13.776, 8.708, 5.967], [6.015, 12.233, 2.301], [10.664, 14.324, 3.653], [1.769, 1.866, 11.88], [12.682, 3.258, 8.22], [9.215, 3.514, 5.583], [2.292, 13.932, 9.021], [10.384, 14.608, 7.634], [0.763, 6.254, 3.529], [12.564, 3.37, 2.585], [9.308, 9.153, 3.336], [6.146, 11.062, 7.584], [9.152, 7.615, 5.783], [0.885, 6.84, 10.81], [4.539, 8.047, 2.389], [6.529, 4.898, 5.372], [4.487, 3.746, 9.208], [13.317, 14.543, 10.731]], "Te": [[2.002, 8.651, 5.599], [5.691, 9.097, 5.533], [4.599, 5.665, 0.875], [6.724, 13.43, 9.619], [11.843, 13.267, 12.933], [11.529, 4.822, 0.319], [12.288, 1.976, 5.717], [4.207, 1.036, 10.591], [3.678, 10.529, 9.185], [2.41, 0.746, 14.466], [1.078, 5.234, 8.176], [14.749, 8.555, 13.097], [12.653, 12.448, 8.865], [0.472, 1.377, 8.586], [9.455, 12.811, 1.552], [3.04, 4.888, 4.515], [5.509, 7.902, 12.226], [1.075, 12.171, 6.718], [13.993, 11.582, 0.556], [6.338, 13.981, 14.034], [13.186, 5.213, 10.935], [2.309, 4.549, 12.636], [4.687, 13.792, 6.454], [9.603, 1.487, 14.083], [8.406, 11.113, 13.1], [10.958, 5.837, 4.488], [9.062, 2.264, 3.063], [1.177, 0.851, 4.576], [5.773, 3.267, 13.396], [13.746, 1.973, 13.46], [4.775, 1.664, 2.702], [0.552, 3.838, 1.81], [13.024, 8.437, 3.205], [11.069, 8.716, 0.239], [1.814, 8.015, 1.364], [4.912, 2.834, 6.523], [3.175, 11.001, 14.144], [7.177, 3.446, 9.973], [1.078, 12.888, 11.383], [4.958, 6.748, 8.153], [10.916, 1.547, 9.829], [12.908, 12.555, 4.441], [10.968, 9.385, 6.982], [0.023, 9.089, 9.124], [8.492, 12.205, 5.737], [9.208, 5.863, 12.66], [9.868, 5.404, 8.533], [7.725, 7.246, 2.037], [7.88, 1.208, 7.138], [7.916, 9.356, 9.149], [12.484, 0.634, 1.667], [11.021, 8.917, 11.077], [3.092, 12.323, 2.686]]}}, "structure_relaxed_by_dft": {"cubic_cell_side_angstrom": 14.759, "positions_angstrom": {"Ge": [[14.178, 14.531, 6.406], [2.851, 6.364, 6.653], [11.391, 3.304, 12.923], [12.316, 7.326, 12.927], [11.602, 10.919, 1.972], [8.46, 8.158, 14.279], [3.692, 7.902, 10.109], [5.071, 11.802, 11.034], [14.648, 13.762, 2.571], [7.293, 10.709, 4.038], [14.556, 4.638, 13.895], [3.791, 13.243, 12.754], [2.628, 13.498, 5.09], [4.822, 1.163, 0.136], [9.412, 13.315, 11.916], [7.673, 0.68, 12.206], [6.719, 10.018, 11.357]], "Sb": [[13.384, 5.763, 6.063], [12.041, 7.204, 8.888], [6.952, 14.705, 4.796], [8.193, 3.944, 14.688], [6.361, 3.876, 2.464], [0.512, 10.203, 2.652], [7.758, 6.246, 10.244], [13.466, 10.506, 10.992], [5.583, 10.03, 0.478], [9.417, 12.326, 9.43], [13.744, 8.705, 5.845], [6.032, 12.329, 2.308], [10.859, 14.268, 3.658], [1.729, 1.871, 11.888], [12.793, 3.157, 8.286], [9.193, 3.485, 5.659], [2.272, 13.817, 8.994], [10.297, 14.603, 7.897], [0.74, 6.308, 3.569], [12.73, 3.322, 2.633], [9.343, 9.171, 3.342], [6.1, 11.215, 7.528], [9.103, 7.619, 5.781], [0.931, 6.781, 10.715], [4.561, 8.028, 2.437], [6.632, 4.997, 5.16], [4.399, 3.812, 9.194], [13.316, 14.513, 10.723]], "Te": [[2.044, 8.559, 5.531], [5.633, 9.274, 5.444], [4.563, 5.619, 0.938], [6.715, 13.434, 9.678], [11.921, 13.042, 12.792], [11.442, 4.777, 0.529], [12.152, 1.777, 5.872], [4.19, 1.079, 10.563], [3.69, 10.472, 9.13], [2.268, 0.727, 14.49], [1.179, 5.158, 8.228], [14.672, 8.785, 12.942], [12.616, 12.769, 8.525], [0.547, 1.416, 8.574], [9.649, 12.772, 1.497], [2.955, 4.598, 4.719], [5.446, 7.847, 12.182], [1.021, 12.189, 6.793], [13.968, 11.633, 0.564], [6.258, 13.837, 14.024], [13.16, 5.196, 10.956], [2.296, 4.568, 12.589], [4.628, 13.988, 6.671], [9.514, 1.493, 14.144], [8.355, 11.087, 13.118], [10.934, 5.866, 4.419], [8.903, 1.916, 3.253], [1.21, 0.886, 4.579], [5.827, 3.022, 13.318], [13.729, 2.053, 13.466], [4.6, 1.651, 2.715], [0.645, 3.866, 1.791], [13.213, 8.216, 2.953], [10.999, 8.779, 0.207], [1.887, 8.006, 1.284], [4.946, 2.987, 6.375], [3.159, 10.955, 14.145], [7.1, 3.464, 9.979], [0.967, 12.803, 11.358], [5.116, 6.709, 8.062], [10.926, 1.65, 10.006], [13.046, 12.422, 4.405], [10.992, 9.341, 6.966], [0.035, 8.977, 8.898], [8.541, 12.408, 5.699], [9.292, 5.905, 12.668], [9.838, 5.366, 8.438], [7.785, 7.184, 2.095], [7.638, 1.377, 7.215], [7.777, 9.318, 9.046], [12.558, 0.652, 1.595], [10.976, 8.85, 11.033], [3.196, 12.292, 2.816]]}}, "run_times": ["melt and quench on a learned NEP in LAMMPS, and an anneal on PET-MAD-S 1.6, 6 runs (98 to 102 atoms): 837 to 1,395 s each on 4 vCPUs (AMD EPYC).", "r²SCAN+rVV10 relaxation in VASP, 6 runs (98 to 102 atoms): 565 to 3,253 s each on 16 vCPUs (AMD EPYC, Intel Xeon).", "r²SCAN response to a field in VASP, with no result, 3 runs: 112 to 162 s each on 16 vCPUs (AMD EPYC).", "r²SCAN+rVV10 elastic constants in VASP, 6 runs (98 to 102 atoms): 1,382 to 2,054 s each on 16 vCPUs (AMD EPYC, Intel Xeon).", "HSE06 levels in VASP, 4 runs (98 to 102 atoms): 149 to 273 s each on 16 vCPUs (AMD EPYC, Intel Xeon).", "r²SCAN optical spectrum in VASP, 4 runs (98 to 102 atoms): 439 to 691 s each on 16 vCPUs (AMD EPYC, Intel Xeon).", "r²SCAN response to a field in VASP (98 atoms): 8,065 s on 16 vCPUs (AMD EPYC).", "r²SCAN+rVV10 force constants in VASP (98 atoms): 618 s on 16 vCPUs (AMD EPYC)."]}